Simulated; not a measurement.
{"formula": "Ca2ZnSb", "space_group": "Amm2", "property": "plasma frequency and Fermi velocity", "method": {"name": "r²SCAN+rVV10", "program": "The DFT code and BoltzTraP2 26.3.1", "known_error": "In our tests on 28 metals, its plasma frequencies missed the measured ones by 13% in the median and were mostly too high, most of all in the magnets Fe and FeSn, at 1.7 and 2.6 times the measured."}, "notes": ["BoltzTraP2 interpolated the bands from 335 irreducible k-points. The sums over the Fermi surface are at 300 K, without spin–orbit coupling. The plasma frequency is Drude's, unscreened. All electrons are taken to have one mean free path λ, which isn't calculated. Correlations that make electrons heavier are left out."], "caution": "Some of these results are doubtful; see the notes after them.", "values": {"plasma_frequency_eV": 2.59, "rms_fermi_velocity_1e5_m_per_s": 5.36, "resistivity_times_mean_free_path_1e-16_ohm_m2": 40.9, "lowest_plasma_frequency_eV": 1.01, "highest_plasma_frequency_eV": 4.23, "resistivity_times_mean_free_path_along_best_axis_1e-16_ohm_m2": 16.1, "resistivity_times_mean_free_path_along_worst_axis_1e-16_ohm_m2": 200}, "structure": {"cell": {"a": 4.355, "b": 4.452, "c": 11.342}, "sites": [["Ca", "2a", 0, 0, 0], ["Ca", "2b", 0.5, 0, 0.2786], ["Zn", "2a", 0, 0, 0.7235], ["Sb", "2b", 0.5, 0, 0.5648]], "relaxed_in": "r²SCAN+rVV10", "starting_structure": "a calculated one from the Alexandria database"}, "ground_state": {"method": "r²SCAN+rVV10", "program": "dft", "energy_above_hull_meV_per_atom": 114, "magnetic_order": "none"}, "notes_on_the_results": {"notes": ["The plasma frequency is 4.23 eV along b, 1.12 along c and 1.01 along a, with a root mean square of 2.59. On their own k-mesh, these sums have 0.25 states per eV and atom at the Fermi level.", "The resistivity times λ is 16.1 × 10⁻¹⁶ Ω m² along b, 157 along c and 200 along a, with a harmonic mean of 40.9.", "Its free electrons move almost only along one direction. Such a metal often opens a gap by a Peierls distortion, which needs a larger cell or less symmetry than the relaxation allows."]}, "run_times": {"this_property": ["r²SCAN+rVV10 single point with band energies (4 atoms, 400 k-points, bands at 132 k-points): 19 s on 4 vCPUs (Intel Xeon).", "r²SCAN+rVV10 single point with band energies, 2 runs (4 atoms, 400 k-points): 8 s (bands at 335 k-points) and 8 s (bands at 320 k-points) on 16 vCPUs.", "BoltzTraP2, band interpolation and Boltzmann transport, 2 runs (4 atoms): 3 s (2 bands, 132 irreducible k-points) and 3 s (3 bands, 335 irreducible k-points) on 4 vCPUs (Intel Xeon).", "Together these used 5.9 vCPU-minutes."]}}